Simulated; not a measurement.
{"formula": "Tl2ReBr2F4", "space_group": "C2/m", "property": "refractive index and optical absorption", "method": {"name": "r²SCAN+rVV10 by independent particles, moved to HSE06's gap, without excitons, local fields, phonons or spin–orbit coupling", "program": "dft", "known_error": "We have no test on magnets, and in our tests on 54 other crystals with direct gaps over 1.2 eV, it missed the refractive index measured below the gap by 3% on average."}, "notes": ["Spin–orbit coupling, which is left out, may change the gap and this spectrum.", "The onsets share the error of HSE06's gap. In our one test on a magnet of a 4d or 5d metal HSE06's gap was about 2 eV wider than the measured one, and in 44 magnetic insulators of 3d metals it missed by 0.7 eV on average.", "The remaining notes are on the crystal's structure and ground state.", "Without a U, the gap in r²SCAN+rVV10 of a compound with moments on an open d shell can be several times too narrow.", "With spin–orbit coupling a gap in r²SCAN+rVV10 is usually too narrow, so it needn't be nearer the real one than the gap without.", "The magnetic orders were compared without spin–orbit coupling, which is strong on Re, and can change which is lowest.", "r²SCAN+rVV10 can choose the wrong magnetic order, or give one to a crystal that really has none."], "caution": "Some of these results are doubtful; see the notes after them.", "values": {"refractive_index_at_long_wavelengths": 1.99, "electronic_permittivity": 3.95, "refractive_index_at_589_nm": 2.04, "refractive_index_at_589_nm_by_polarisation": {"at 24° from c": 1.93, "along b": 2.01, "at 21° from a": 2.19}, "birefringence_at_long_wavelengths": 0.228, "birefringence_at_589_nm": 0.262, "abbe_number": 23, "onset_of_direct_absorption_at_1_per_μm_eV": 3.25, "onset_above_band_gap_eV": 0.1, "onset_of_direct_absorption_at_10_per_μm_eV": 4.81, "direct_absorption_at_589_nm_per_μm": 0, "efficiency_of_an_ideal_solar_cell_0.5_μm_thick_by_direct_absorption_percent": 1.5}, "structure": {"cell": {"a": 11.918, "b": 6.397, "c": 4.992, "beta": 92.5}, "sites": [["Tl", "4i", 0.3736, 0, 0.298], ["Re", "2a", 0, 0, 0], ["Br", "4i", 0.1871, 0, 0.7838], ["F", "8j", 0.0558, 0.2289, 0.2307]], "relaxed_in": "r²SCAN+rVV10", "starting_structure": "a calculated one from the Alexandria database"}, "ground_state": {"method": "r²SCAN+rVV10", "program": "dft", "energy_above_hull_meV_per_atom": 41, "magnetic_order": "antiferromagnetic"}, "notes_on_the_results": {"notes": ["Every transition is moved up by 1.27 eV, which makes the least direct gap 3.22 eV, as in HSE06. The band gap in HSE06 is 3.15 eV, and without phonons nothing is absorbed between the two.", "The transition across r²SCAN+rVV10's least direct gap is forbidden or nearly so: its Kane energy 2|p|²/m is under 0.01 eV. The first transition at that point whose mean Kane energy is 1 eV or more lies 2.67 eV higher.", "Some polarisation reaches 1 per μm at 3.24 eV, but from 3.33 to 3.53 eV none does, and only at 3.66 eV do they all. The first polarisation lies at 43° from a and the last nearly perpendicular to the ab plane, 53° apart. In between, the strongest absorption falls back to 0.05 per μm, at 3.43 eV.", "Up to 10 eV, the mean ε₂, smoothed by 0.1 eV, has peaks of 0.55 at 3.7 eV, 7.9 at 6.8 eV and 7.1 at 7.3 eV.", "Sunlight (AM1.5G) offers 1.2 mA/cm² above the band gap of 3.15 eV, of which a film 500 nm thick on a mirror, with no reflection at its front, absorbs 0.6 by direct transitions. With only the radiative loss of a perfect absorber with that gap, a film's efficiency would be 1.5%.", "In a magnet one shift for all transitions is crude, and those within an ion's own shell, which colour many such crystals, are missing. Local fields would lower the index and the absorption most for light polarised perpendicular to its layers. In our tests on four layered semiconductors, that index less the one within the layers was 0.2 to 0.6 too high, so a large birefringence may be half the real one, and a small one many times too small or of the wrong sign. With Tl, spin–orbit coupling could lower the edge by anything from almost nothing to about 1.2 eV, and no value from this spectrum is corrected for that. If p, d or f levels of Tl and Re form a band edge, spin–orbit coupling mixes them, which can brighten a weak or forbidden transition, though not one that parity forbids, and can shrink the spread between polarisations.", "A weaker band lies below the main absorption, and the onset at 1 per μm may be either's."]}, "run_times": {"this_property": ["HSE06 single point with band energies (18 atoms, 30 k-points, bands at 6 k-points, spin-polarised): 48 s on 16 vCPUs (Intel Xeon).", "r²SCAN+rVV10 single point with independent-particle optics (18 atoms, 128 k-points, 64-point k-mesh for the optics, 166 bands, k·p interpolation between the k-points, spin-polarised): 85 s on 16 vCPUs (Intel Xeon).", "r²SCAN+rVV10 single point with independent-particle optics (18 atoms, 128 k-points, 1 k-point for the optics, 40 empty bands, spin-polarised): 57 s on 16 vCPUs (Intel Xeon).", "Together these used 51 vCPU-minutes."]}}